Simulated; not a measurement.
{"formula": "Lu2WO6", "space_group": "P2/c", "property": "refractive index and optical absorption", "method": {"name": "r²SCAN by independent particles, moved to HSE06's gap, without excitons, local fields, phonons or spin–orbit coupling", "program": "dft", "known_error": "In our tests on 54 crystals with direct gaps over 1.2 eV, it missed the refractive index measured below the gap by 3% on average, while Abbe numbers were about a quarter too high, and absorption near the edge was often only half the measured."}, "notes": ["If p, d or f levels of W form a band edge, spin–orbit coupling mixes them, which can brighten a weak or forbidden transition, though not one that parity forbids, and can shrink the spread between polarisations.", "r²SCAN puts lutetium's filled 4f level too high, so it may form the valence top here or mix into it, where a real crystal's doesn't.", "The onsets share the error of HSE06's gap. In our tests on 35 oxides of early transition metals to which it gave over 4 eV, HSE06's gap was always wider than the measured one, mostly an edge of absorption, by 1.0 eV on average.", "The remaining notes are on the crystal's structure and ground state.", "In a wide-gap oxide of Ti, V, Nb, Ta, Mo or W, the gap in r²SCAN is typically 0 to 15% below the measured edge of absorption, by our tests.", "With spin–orbit coupling a gap in r²SCAN is usually too narrow, so it needn't be nearer the real one than the gap without."], "caution": "Some of these results are doubtful; see the notes after them.", "structure": {"cell": {"a": 7.536, "b": 5.258, "c": 11.195, "beta": 104.74}, "sites": [["Lu", "2e", 0, 0.1833, 0.25], ["Lu", "2f", 0.5, 0.2395, 0.25], ["Lu", "4g", 0.2963, 0.3167, 0.9213], ["W", "4g", 0.2213, 0.2438, 0.6132], ["O", "4g", 0.012, 0.142, 0.8863], ["O", "4g", 0.1326, 0.3466, 0.4499], ["O", "4g", 0.2105, 0.4827, 0.2291], ["O", "4g", 0.2894, 0.036, 0.7744], ["O", "4g", 0.3476, 0.0332, 0.0696], ["O", "4g", 0.4396, 0.4588, 0.604]], "relaxed_in": "r²SCAN", "starting_structure": "a measured one from the Crystallography Open Database"}, "values": {"refractive_index_at_long_wavelengths": 2.14, "electronic_permittivity": 4.59, "refractive_index_at_589_nm": 2.19, "refractive_index_at_589_nm_by_polarisation": {"along b": 2.16, "at 46° from a": 2.16, "at 31° from c": 2.26}, "birefringence_at_long_wavelengths": 0.092, "birefringence_at_589_nm": 0.106, "abbe_number": 31, "onset_of_direct_absorption_at_1_per_μm_eV": 4.79, "onset_above_band_gap_eV": 0.05, "onset_of_direct_absorption_at_10_per_μm_eV": 4.97, "direct_absorption_at_589_nm_per_μm": 0, "efficiency_of_an_ideal_solar_cell_0.5_μm_thick_by_direct_absorption_percent": 0.0}, "ground_state": {"method": "r²SCAN", "program": "dft", "energy_above_hull_meV_per_atom": 0, "magnetic_order": "none"}, "notes_on_the_results": {"notes": ["Every transition is moved up by 1.20 eV, which makes the least direct gap 4.75 eV, as in HSE06. That is also its band gap, to within 0.02 eV.", "The transition across r²SCAN's least direct gap, at Γ, is forbidden or nearly so: its Kane energy 2|p|²/m is under 0.01 eV. The first transition at that point whose mean Kane energy is 1 eV or more lies 0.45 eV higher.", "Some polarisation reaches 1 per μm at 4.76 eV, and at 4.86 eV all of them do, a spread of 0.09 eV. The first polarisation lies at 36° from c and the last along b, 90° apart.", "Up to 12 eV, the mean ε₂, smoothed, has peaks of 5.5 at 6.0 eV and 5.9 at 9.9 eV.", "Spin–orbit coupling, which is left out, narrows the least direct gap by 0.09 eV, and may move the onsets by as much.", "The remaining notes are on the crystal's structure and ground state.", "Learned potentials relaxed some other structures of this formula and put them higher, and DFT didn't calculate them, so one may still be lower.", "The ground state's band edges weren't searched for again with spin–orbit coupling, so its gap with that may be too wide."]}, "run_times": {"this_property": ["HSE06 single point with band energies (36 atoms, 12 k-points, bands at 3 k-points): 68 s on 16 vCPUs (Intel Xeon Platinum 8488C).", "r²SCAN single point with independent-particle optics, 2 runs (36 atoms, 36 k-points): 20 s (1 k-point for the optics, 119 empty bands) and 8.3 min (157 empty bands) on 16 vCPUs (AMD EPYC).", "Together these used 2.6 vCPU-hours."]}}